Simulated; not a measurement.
{"formula": "VRuSb", "space_group": "F-43m", "property": "relaxed structure and formation energy", "method": {"name": "r²SCAN", "program": "dft", "known_error": "On compounds other than oxides and halides in our tests, it missed measured formation enthalpies by 0.06 eV per atom and volumes by 1.6% on average."}, "notes": ["A learned potential took the relaxation's first steps, and DFT finished it. No distortion of lower symmetry was looked for, except any that an order of spins or orbitals brings, so the crystal may be unstable against one.", "The values with spin–orbit coupling rest on a further run, with no atom moved. All the others leave it out.", "The hull is built from a list of measured and predicted phases of these elements, in the same method. Most of those were relaxed by a learned potential and then loosely by DFT, which in a few left the potential's cell as it was.", "In our tests the cohesive energies of 22 transition metals missed by 0.4 eV per atom on average, and a compound carries its elements' errors in proportion.", "The formation energy is relative to bcc V, hcp Ru and rhombohedral Sb.", "Our list of phases has no other structure of this formula, so none was compared."], "caution": "Some of these results are doubtful; see the notes after them.", "values": {"formation_energy_eV_per_atom": -0.316, "energy_above_hull_meV_per_atom": 14, "cohesive_energy_eV_per_atom": 4.82, "band_gap_eV": 0.45, "gap_is_direct": false, "least_direct_gap_eV": 1.25, "density_g_per_cm3": 8.39, "volume_Å3_per_atom": 18.07, "magnetic_order": "none", "formation_energy_with_spin_orbit_eV_per_atom": -0.313, "band_gap_with_spin_orbit_eV": 0.42, "least_direct_gap_with_spin_orbit_eV": 1.17, "dimensions_of_bonding": 3, "is_polar": false, "nearest_neighbours_Å": {"Ru–Sb": 2.6, "V–Ru": 2.6}, "neighbours": {"V": "4 Ru at 2.60 Å and 6 Sb at 3.00 Å", "Ru": "4 V at 2.60 Å and 4 Sb at 2.60 Å", "Sb": "4 Ru at 2.60 Å and 6 V at 3.00 Å"}, "lowest_mixture_of_other_formulas": [{"formula": "RuSb2", "space_group": "Pnnm", "share_of_atoms": 0.5, "formation_energy_eV_per_atom": -0.286, "structure_is_from": "the Materials Project"}, {"formula": "V2Ru", "space_group": "I4/mmm", "share_of_atoms": 0.5, "formation_energy_eV_per_atom": -0.374, "structure_is_from": "OQMD"}], "energy_above_that_mixture_meV_per_atom": 14}, "structure": {"cell": {"a": 6.007}, "sites": [["V", "4a", 0, 0, 0], ["Ru", "4c", 0.25, 0.25, 0.25], ["Sb", "4b", 0.5, 0.5, 0.5]], "relaxed_in": "r²SCAN", "before_relaxation": {"source": "a calculated one from the Materials Project", "space_group": "F-43m", "cell": {"a": 6.045}, "sites": [["V", "4a", 0, 0, 0], ["Ru", "4c", 0.25, 0.25, 0.25], ["Sb", "4b", 0.5, 0.5, 0.5]]}}, "notes_on_the_results": {"notes": ["With a gap as narrow as this crystal's, r²SCAN can put the wrong valley lowest, as it does in Ge.", "The relaxed crystal is itself among the listed phases, one from the Materials Project, and the Materials Project or the COD lists a sample in its space group.", "No moments survive from a start with parallel spins.", "The band gap is indirect, from L to X. The least direct gap lies at a point near k = (0.77, 0.47, 0). Here k is in the reciprocal axes of the conventional cell.", "In r²SCAN, a gap as narrow as this crystal's is often half the real one, or less."]}, "run_times": {"relaxation_and_ground_state": ["r²SCAN single point, 4 runs (3 atoms): from 2 s (9×9×9 k-mesh) to 13 s (6×6×6 k-mesh, spin-polarised) on 4 vCPUs (AMD EPYC), summing to 20 s.", "r²SCAN relaxation (3 atoms, 7×7×7 k-mesh, 4 steps): 10 s on 4 vCPUs (AMD EPYC).", "r²SCAN single point with band energies, 3 runs (3 atoms, 432 k-points): from 2 s (bands at 19 k-points) to 7 s (bands at 65 k-points) on 4 vCPUs (AMD EPYC), summing to 13 s.", "r²SCAN+SOC single point with band energies (3 atoms, 6×6×6 k-mesh, bands at 10 k-points): 7 s on 4 vCPUs (AMD EPYC).", "Together these used 3.3 vCPU-minutes."]}}